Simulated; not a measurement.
{"property": "hyperfine couplings of a paramagnetic defect, as ESR and ENDOR would see them", "host": "β-Ga₂O₃", "formula": "Ga2O3", "defect": "Fe on a site of Ga next to Hf on a site of Ga", "symbol": "Fe_Ga–Hf_Ga", "charge": 1, "spin_S": "5/2", "lies_on": "site 2 of Ga's 2 kinds (6 O at a mean 2.00 Å in the crystal) and site 2 of Ga's 2 kinds (6 O at a mean 2.00 Å in the crystal)", "method": "Every coupling is calculated by DFT, and not measured, in the plane-wave PAW program VASP 6.6.1 (a patched build), with the tensors as in Szász, Hornos, Marsman and Gali (Phys. Rev. B 88, 075202). Each is under its method's name: the screened hybrid HSE06; DD-PBE0, an unscreened hybrid with a share of 1/ε∞ = 0.265 of exact exchange (with ε∞ from r²SCAN in our DFT code); the meta-GGA r²SCAN; or the GGA PBEsol. With less exact exchange a trapped carrier tends to spread further. The cell has 170 sites, on r²SCAN's lattice from our DFT code, with the Γ point alone, a cutoff of 405 eV and the PAW files Fe_pv, Ga_d_GW, Hf_sv and O. The starting structure and the spin came from an earlier search over sites, shapes and spins, in r²SCAN and HSE06 in our DFT code. HSE06 relaxed it at that spin, aiming at forces under 0.05 eV/Å. Each method was then made self-consistent at that one structure and spin, from HSE06's orbitals. The contact term includes VASP's perturbative term for the core's polarisation at Fe and O, which VASP finds with a GGA's potential in every method. It leaves out the frozen core's polarisation at Ga and Hf. No quadrupole coupling is given for Hf, as the field gradient there depends too much on the PAW file or on spin–orbit coupling. No zero-field splitting is given, since this method can't give one for spins on heavier atoms or on separate anions. The calculation is scalar-relativistic, with no spin–orbit coupling, and so has no g shift and no orbital term. It has no vibrations either. Nuclear spins, moments and abundances are from EasySpin's table, after Stone (IAEA INDC(NDS)-0658 and 0650).", "lab_check": "For transition-metal guests' own nuclei, the method missed its check against 28 measured couplings: HSE06's median error in a coupling's size was 39%, with 8 within 30%. DD-PBE0's was 39%, r²SCAN's 51% and PBEsol's 48%. Even the 16 d³ and d⁵ ions of V to Fe, which have little orbital moment, were all too small in size in HSE06, by 30 to 57%. The 5 d⁷ and d⁸ ions of Co, Ni and Cu, whose orbital term is left out, were all too large, by 15 to 216%. For nuclei other than transition-metal guests' own, the method passed its check against 73 measured couplings of 45 centres: HSE06's median error in a coupling's size was 7%, with 65 within 30%. DD-PBE0's was 7%, r²SCAN's 10% and PBEsol's 19%. HSE06's median error in 16 measured quadrupole couplings' sizes was 8%, and 58 of 71 centres had the point group of their source's model. Signs weren't checked, and many of the measured values were read from abstracts or from others' tables. Another 8 measured centres have no finished calculation.", "known_error": "In tests in HSE06 on a few centres, the largest coupling of the atom with the most spin changed by up to 7% in a cell twice as large (5 centres, in SiC, AlN, Si₃N₄ and HfO₂), by up to 3% with a higher cutoff and finer grids (9 centres), and by under 1% when relaxed further (10). In the first two of those tests, weaker couplings changed by up to 11% and 6%. All of those were at the Γ point. For five more centres in smaller cells of InGaZnO₄, In₂O₃ and ZnO, three of them at a mean-value point, the higher cutoff and finer grids changed none by over 4%. In narrower gaps the spin reaches further, and the errors are larger: for Se⁺ in Si, in PBEsol, 512 sites on a mesh changed the nearest Si's coupling by about 20%, and a weaker one by over a factor of two. Each PAW file was tested on a few small radicals or free ions, against all-electron X2C in PySCF in the same functional, with the coupling's operator by our own code. Each isotope below has VASP's error in a for the worst test with s-like spin, and for the worst with pure p or d spin, whose a comes from polarisation alone, where there was such a test. Those errors are percentages of the all-electron HSE06 value, and a positive one lies on the side away from zero. With p or d spin, much of r²SCAN's and PBEsol's difference from HSE06 in a is this error in the core's treatment, so b and the atoms' spins compare the functionals more fairly. The field gradients weren't tested in that way. Quadrupole couplings of B, Zn, Ga, Ge and In may be somewhat off. Searching 61 defects again, with three times the random moves, found a lower state at 7 of their 183 stable charges (4%).", "definitions": "Couplings are for H = S·A·I, with the state's whole spin S, and include the sign of the isotope's magnetic moment. The isotropic part a is the contact term. The axial part b is half of the dipolar principal value of largest size, so an axial tensor has a + 2b along its axis and a − b across it. At g = 2, 28.0 MHz splits a line by 1 mT. Vzz is the electric field gradient's principal value of largest size, and η is |Vxx − Vyy|/|Vzz|. In the methods other than HSE06, b and Vzz are from the principal values whose axes lie nearest to HSE06's. An atom's spin is the net spin, in electrons, of all the space that is nearer to it than to any other atom, so a vacancy's is shared among its neighbours. The parts by angular momentum are those within its PAW sphere, which misses much of a diffuse orbital and can take in some of a neighbour's. Places are in Å from the defect's middle. They and the axes are in the Cartesian frame of the primitive cell below. A small v is a vacancy.", "notes": ["Spin lies in the d shell of Fe. Except in high-spin d⁵ and octahedral d³, the missing orbital term can change its couplings by up to a factor of three, or even their sign."], "structure_in_HSE06": {"in_words": "One Fe lies on a 6-fold site of Ga, with 6 O at 1.92 to 2.18 Å. One Hf lies on a 6-fold site of Ga, with 6 O at 2.01 to 2.15 Å. Those two atoms are 3.13 Å apart.", "atoms_as_element_x_y_z_spin": ["Fe 0.00 -1.56 0.02 4.31", "Hf 0.00 1.56 -0.02 0.00", "O 0.36 -3.05 -1.15 0.16", "O -1.93 -1.47 -0.32 0.11", "O 0.36 -0.01 -1.21 0.10", "O 0.35 3.17 -1.19 0.00", "O -2.00 1.56 -0.33 0.00", "O 1.92 -1.46 0.73 0.09", "O -0.14 -3.03 1.45 0.09", "O 1.97 1.57 0.70 0.00", "O -0.15 0.05 1.48 0.06", "O -0.15 3.11 1.46 0.00"]}, "spin_on_all_atoms_by_element": {"HSE06": {"Fe": 4.3, "Ga": 0.03, "Hf": 0.0, "O": 0.66}, "DD-PBE0": {"Fe": 4.32, "Ga": 0.03, "Hf": 0.0, "O": 0.65}, "r²SCAN": {"Fe": 4.19, "Ga": 0.04, "Hf": 0.0, "O": 0.76}, "PBEsol": {"Fe": 4.05, "Ga": 0.06, "Hf": 0.01, "O": 0.89}}, "isotopes": {"⁵⁷Fe": {"I": "1/2", "γ/2π_MHz/T": 1.379, "natural_abundance_percent": 2.119, "tests_on_radicals": {"with pure d spin": {"all_electron_a_in_HSE06_MHz": -40.0, "VASP's_error_percent": {"HSE06": -3, "r²SCAN": 23, "PBEsol": 2}}}}, "¹⁷⁷Hf": {"I": "7/2", "γ/2π_MHz/T": 1.728, "Q_barn": 3.37, "natural_abundance_percent": 18.6, "tests_on_radicals": {"with pure d spin": "none", "with s-like spin": {"all_electron_a_in_HSE06_MHz": 511, "VASP's_error_percent": {"HSE06": 10, "r²SCAN": 10, "PBEsol": 12}}, "VASP's_error_in_b_in_HSE06_percent": -7}}, "¹⁷O": {"I": "5/2", "γ/2π_MHz/T": -5.774, "Q_barn": -0.0256, "natural_abundance_percent": 0.038, "tests_on_radicals": {"with s-like spin": {"all_electron_a_in_HSE06_MHz": -275, "VASP's_error_percent": {"HSE06": 3, "r²SCAN": 15, "PBEsol": 6}}, "with pure p spin": {"all_electron_a_in_HSE06_MHz": -58.8, "VASP's_error_percent": {"HSE06": 5, "r²SCAN": 69, "PBEsol": 19}}, "VASP's_error_in_b_in_HSE06_percent": 2}}, "⁶⁹Ga": {"I": "3/2", "γ/2π_MHz/T": 10.248, "Q_barn": 0.171, "natural_abundance_percent": 60.108, "tests_on_radicals": {"with s-like spin": {"all_electron_a_in_HSE06_MHz": 1783, "VASP's_error_percent": {"HSE06": -1, "r²SCAN": -3, "PBEsol": 0}}, "with pure p spin": {"all_electron_a_in_HSE06_MHz": -310, "VASP's_error_percent": {"HSE06": 22, "r²SCAN": 31, "PBEsol": 5}}, "VASP's_error_in_b_in_HSE06_percent": -2}}}, "about_the_shells": "No symmetry was imposed on the runs. The approximate point group has those of the crystal's operations that keep the nearby atoms within 0.07 Å (0.2 Å in a flexible network, if its bonds match), and the main spins and their couplings within 15%, in HSE06 or on a mesh if one was run. Spins and tensors are averaged over it, since the supercell and its k-point often have less symmetry than the defect. Where they split like nuclei by more than that, the group found is too low. A shell is the nuclei of one element that lie about as far from the defect's middle and whose principal values match within about 5% of the largest, by symmetry or by chance. Its values are their mean, and its place, neighbours and axis are those of one of them. Only the defect's own atoms, those with the most spin and the most strongly coupled are given, and none that lies nearly as close to the defect's image in the next cell. The values are for one frozen structure, whose spin can be gathered on fewer atoms than ESR finds. A real centre that hops or tunnels between like distortions shows their average, and one on another of the host's sites may differ.", "approximate_point_group": "C1", "shells": [{"nucleus": "⁵⁷Fe", "count": 1, "role": "the defect's own and the one with the most spin in HSE06", "place_Å": "0.00 -1.56 0.02", "neighbours": "6 O at 1.92 to 2.18 Å", "spin_on_each_atom": {"HSE06": 4.305, "DD-PBE0": 4.317, "r²SCAN": 4.193, "PBEsol": 4.048}, "spin_in_its_sphere_in_HSE06": {"s": 0.012, "p": 0.021, "d": 4.234}, "isotropic_a_MHz": {"HSE06": -20.9, "DD-PBE0": -21.2, "r²SCAN": -16.7, "PBEsol": -16.5}, "core's_part_of_a_in_HSE06_MHz": -30.0, "axial_b_MHz": {"HSE06": 0.08, "DD-PBE0": 0.08, "r²SCAN": 0.12, "PBEsol": 0.17}, "principal_values_in_HSE06_MHz": [-21.0, -21.0, -20.8], "axis_of_b_in_HSE06": "-0.18 0.97 -0.14"}, {"nucleus": "¹⁷⁷Hf", "count": 1, "role": "the defect's own", "place_Å": "0.00 1.56 -0.02", "from_the_nearest_atom_with_the_most_spin_Å": 3.13, "neighbours": "6 O at 2.01 to 2.15 Å", "spin_on_each_atom": {"HSE06": 0.001, "DD-PBE0": 0.001, "r²SCAN": 0.002, "PBEsol": 0.005}, "isotropic_a_MHz": {"HSE06": 1.47, "DD-PBE0": 1.43, "r²SCAN": 1.72, "PBEsol": 2.55}, "axial_b_MHz": {"HSE06": 0.11, "DD-PBE0": 0.11, "r²SCAN": 0.13, "PBEsol": 0.18}, "principal_values_in_HSE06_MHz": [1.7, 1.45, 1.26]}, {"nucleus": "¹⁷O", "count": 1, "place_Å": "-1.93 -1.47 -0.32", "from_the_nearest_atom_with_the_most_spin_Å": 1.96, "neighbours": "2 Ga at 1.84 Å and 1 Fe at 1.96 Å", "spin_on_each_atom": {"HSE06": 0.112, "DD-PBE0": 0.11, "r²SCAN": 0.13, "PBEsol": 0.151}, "spin_in_its_sphere_in_HSE06": {"s": 0.009, "p": 0.086}, "isotropic_a_MHz": {"HSE06": -15.6, "DD-PBE0": -15.6, "r²SCAN": -17.9, "PBEsol": -16.5}, "core's_part_of_a_in_HSE06_MHz": 2.76, "axial_b_MHz": {"HSE06": -1.84, "DD-PBE0": -1.85, "r²SCAN": -1.72, "PBEsol": -1.32}, "principal_values_in_HSE06_MHz": [-19.3, -15.2, -12.3], "axis_of_b_in_HSE06": "0.98 -0.02 0.17", "quadrupole_coupling_eQVzz/h_MHz": {"HSE06": 5.98, "DD-PBE0": 5.99, "r²SCAN": 5.68, "PBEsol": 5.48}, "η_in_HSE06": 0.14}, {"nucleus": "¹⁷O", "count": 1, "place_Å": "0.36 -3.05 -1.15", "from_the_nearest_atom_with_the_most_spin_Å": 1.92, "neighbours": "2 Ga at 1.84 to 1.95 Å and 1 Fe at 1.92 Å", "spin_on_each_atom": {"HSE06": 0.158, "DD-PBE0": 0.155, "r²SCAN": 0.18, "PBEsol": 0.204}, "spin_in_its_sphere_in_HSE06": {"s": 0.009, "p": 0.126}, "isotropic_a_MHz": {"HSE06": -14.0, "DD-PBE0": -14.0, "r²SCAN": -16.4, "PBEsol": -13.6}, "core's_part_of_a_in_HSE06_MHz": 4.22, "axial_b_MHz": {"HSE06": -2.65, "DD-PBE0": -2.65, "r²SCAN": -2.61, "PBEsol": -2.17}, "principal_values_in_HSE06_MHz": [-19.3, -13.1, -9.57], "axis_of_b_in_HSE06": "-0.30 0.79 0.53", "quadrupole_coupling_eQVzz/h_MHz": {"HSE06": 4.18, "DD-PBE0": 4.18, "r²SCAN": 3.9, "PBEsol": 3.71}, "η_in_HSE06": 0.76}, {"nucleus": "¹⁷O", "count": 1, "place_Å": "0.36 -0.01 -1.21", "from_the_nearest_atom_with_the_most_spin_Å": 2.01, "neighbours": "1 Ga at 1.85 Å, 1 Fe at 2.01 Å and 1 Hf at 2.01 Å", "spin_on_each_atom": {"HSE06": 0.103, "DD-PBE0": 0.102, "r²SCAN": 0.116, "PBEsol": 0.131}, "spin_in_its_sphere_in_HSE06": {"s": 0.007, "p": 0.079}, "isotropic_a_MHz": {"HSE06": -12.0, "DD-PBE0": -12.0, "r²SCAN": -13.9, "PBEsol": -12.1}, "core's_part_of_a_in_HSE06_MHz": 2.61, "axial_b_MHz": {"HSE06": -2.22, "DD-PBE0": -2.22, "r²SCAN": -2.2, "PBEsol": -1.9}, "principal_values_in_HSE06_MHz": [-16.4, -10.3, -9.2], "axis_of_b_in_HSE06": "0.22 0.81 -0.55", "quadrupole_coupling_eQVzz/h_MHz": {"HSE06": -3.68, "DD-PBE0": -3.67, "r²SCAN": -3.57, "PBEsol": -3.62}, "η_in_HSE06": 0.54}, {"nucleus": "¹⁷O", "count": 1, "place_Å": "-0.14 -3.03 1.45", "from_the_nearest_atom_with_the_most_spin_Å": 2.05, "neighbours": "3 Ga at 1.87 to 2.09 Å and 1 Fe at 2.05 Å", "spin_on_each_atom": {"HSE06": 0.09, "DD-PBE0": 0.089, "r²SCAN": 0.101, "PBEsol": 0.11}, "spin_in_its_sphere_in_HSE06": {"s": 0.006, "p": 0.071}, "isotropic_a_MHz": {"HSE06": -10.6, "DD-PBE0": -10.6, "r²SCAN": -12.2, "PBEsol": -10.7}, "core's_part_of_a_in_HSE06_MHz": 2.36, "axial_b_MHz": {"HSE06": -2.9, "DD-PBE0": -2.89, "r²SCAN": -3.05, "PBEsol": -2.9}, "principal_values_in_HSE06_MHz": [-16.4, -7.81, -7.6], "axis_of_b_in_HSE06": "0.00 0.76 -0.65", "quadrupole_coupling_eQVzz/h_MHz": {"HSE06": -2.55, "DD-PBE0": -2.54, "r²SCAN": -2.45, "PBEsol": -2.5}, "η_in_HSE06": 0.29}, {"nucleus": "¹⁷O", "count": 1, "place_Å": "1.92 -1.46 0.73", "from_the_nearest_atom_with_the_most_spin_Å": 2.05, "neighbours": "3 Ga at 1.87 to 2.10 Å and 1 Fe at 2.05 Å", "spin_on_each_atom": {"HSE06": 0.089, "DD-PBE0": 0.087, "r²SCAN": 0.099, "PBEsol": 0.107}, "spin_in_its_sphere_in_HSE06": {"s": 0.006, "p": 0.07}, "isotropic_a_MHz": {"HSE06": -9.94, "DD-PBE0": -9.95, "r²SCAN": -11.4, "PBEsol": -9.89}, "core's_part_of_a_in_HSE06_MHz": 2.35, "axial_b_MHz": {"HSE06": -2.93, "DD-PBE0": -2.92, "r²SCAN": -3.08, "PBEsol": -2.98}, "principal_values_in_HSE06_MHz": [-15.8, -7.13, -6.9], "axis_of_b_in_HSE06": "0.92 0.04 0.40", "quadrupole_coupling_eQVzz/h_MHz": {"HSE06": -2.57, "DD-PBE0": -2.57, "r²SCAN": -2.49, "PBEsol": -2.54}, "η_in_HSE06": 0.33}, {"nucleus": "⁶⁹Ga", "count": 1, "place_Å": "-0.10 -3.02 -2.93", "from_the_nearest_atom_with_the_most_spin_Å": 3.29, "neighbours": "4 O at 1.83 to 1.86 Å", "spin_on_each_atom": {"HSE06": 0.006, "DD-PBE0": 0.006, "r²SCAN": 0.007, "PBEsol": 0.01}, "spin_in_its_sphere_in_HSE06": {"s": 0.002, "p": 0.003, "d": 0.003}, "isotropic_a_MHz": {"HSE06": 5.35, "DD-PBE0": 5.21, "r²SCAN": 6.77, "PBEsol": 9.52}, "axial_b_MHz": {"HSE06": 0.83, "DD-PBE0": 0.82, "r²SCAN": 0.88, "PBEsol": 1.01}, "principal_values_in_HSE06_MHz": [7.01, 4.81, 4.22], "axis_of_b_in_HSE06": "0.24 0.06 0.97", "quadrupole_coupling_eQVzz/h_MHz": {"HSE06": 13.6, "DD-PBE0": 13.6, "r²SCAN": 13.3, "PBEsol": 13.4}, "η_in_HSE06": 0.62}], "agreement_between_methods": {"about": "Each is against HSE06. The overlap is 1 − Σ|s − s′|/Σ(|s| + |s′|) over all atoms, and is 1 where their spins are the same. The counts and the mean are over the shells above that have a principal value of 5 MHz or more in HSE06, and the mean is of the changes' sizes, in the principal value whose axis lies nearest to that of HSE06's largest. DD-PBE0 has nearly HSE06's share of exact exchange in this host, so their agreement is little test.", "DD-PBE0": {"overlap_of_the_atoms'_spins": 1.0, "shells_with_the_same_sign_of_a": "7 of 7", "same_strongest_shell": true, "mean_change_in_the_largest_principal_value_percent": 1}, "r²SCAN": {"overlap_of_the_atoms'_spins": 0.98, "shells_with_the_same_sign_of_a": "7 of 7", "same_strongest_shell": false, "mean_change_in_the_largest_principal_value_percent": 14}, "PBEsol": {"overlap_of_the_atoms'_spins": 0.95, "shells_with_the_same_sign_of_a": "7 of 7", "same_strongest_shell": false, "mean_change_in_the_largest_principal_value_percent": 14}}, "host_crystal": {"space_group": "C2/m", "primitive_cell_Å": ["0.0000 3.0398 0.0000", "-1.3888 0.0000 5.6410", "6.1283 -1.5199 0.0022"], "supercell_matrix": [[-2, -2, -1], [-4, 1, 0], [1, -1, -2]], "nearest_image_Å": 12.6}, "run_times": ["a rough start in PBEsol or PBEsol+U, an HSE06 relaxation, and the couplings in HSE06 and then in the three other methods, in VASP (170 atoms): 9,087 s on 32 vCPUs (AMD EPYC)."]}